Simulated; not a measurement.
{"formula": "CdSiAs2", "space_group": "I-42d", "property": "the electronic and static permittivities, Born charges and optical vibrations at Γ", "method": {"name": "the dielectric response, starting from the crystal as relaxed in r²SCAN0", "program": "our DFT code", "run_in": "r²SCAN0", "by_quantity": ["birefringence: r²SCAN0, of the electrons alone, at long wavelengths; in size", "refractive index: r²SCAN0, of the electrons alone, at long wavelengths"], "in_general": "Perturbation theory gives the electronic permittivity and, except in most magnets, the Born charges. Where it can't take the ground state's functional, another stands in. Harmonic vibrations give the ions' part. Against measurements, r²SCAN's electronic permittivity was typically 5% off (HSE06's 2%), at worst 31% high or 66% low, and the top frequency 3%. Across 120 crystals, r²SCAN's static permittivity was typically 4% off below 20, and 21% above. Our DFT code gives the electrons' response and force constants. A repeat uses VASP. Our own scripts take slopes where runs give only forces or Berry phases, impose symmetry and sum rules, find the modes, and apply Gonze and Lee's formulas.", "caveats": ["Our DFT code calculated the response to a field and the vibrations at Γ by perturbation theory in r²SCAN0, for the relaxed crystal. The force constants come from a coarser k-mesh than usual, and are corrected by the change that r²SCAN shows between the two. The field's k-mesh was a little too coarse. So the response is corrected by two thirds of the change that r²SCAN shows from that mesh to a converged one, since HSE06's electronic permittivity changed by about that share in our tests."]}, "structure": {"cell": {"a": 5.886, "c": 10.889}, "sites": [["Cd", "4a", 0, 0, 0], ["Si", "4b", 0, 0, 0.5], ["As", "8d", 0.2913, 0.25, 0.125]], "relaxed_in": "r²SCAN0", "starting_structure": "a calculated one from the Materials Project"}, "values": {"electronic_permittivity": 9.63, "static_permittivity": 11.9, "refractive_index": 3.104, "birefringence": 0.025, "lowest_optical_vibration_at_Γ_in_cm⁻¹": 56, "highest_vibration_at_Γ_without_the_longitudinal_shift_in_cm⁻¹": 406, "highest_vibration_at_Γ_with_the_longitudinal_shift_in_cm⁻¹": 421}, "notes_on_the_results": {"notes": ["Our DFT code calculated the response to a field and the vibrations at Γ by perturbation theory in r²SCAN0, for the relaxed crystal. The force constants come from a coarser k-mesh than usual, and are corrected by the change that r²SCAN shows between the two. The field's k-mesh was a little too coarse. So the response is corrected by two thirds of the change that r²SCAN shows from that mesh to a converged one, since HSE06's electronic permittivity changed by about that share in our tests. Uncorrected, its mean is 9.49.", "Electronic permittivity ε∞, with the ions held: 9.69 in the plane of a and b and 9.53 along c, with a mean of 9.63. Well below the gap and above the vibrations, the mean gives a refractive index of 3.104, and the birefringence is 0.025, with the lower index for a field along c.", "Born charges in e, as means over directions: Cd +2.13 (principal values +1.76, +2.32 and +2.32), Si +2.03, As −2.08 (principal values −2.25, −2.12 and −1.87).", "Static permittivity, with the ions free and the cell held: 12.1 in the plane of a and b and 11.5 along c, with a mean of 11.9. Of the 2.23 that the ions add to the mean, 0.49 comes from the vibration at 406 cm⁻¹ (kinetic energy 80% Si and 20% As), 0.47 from that at 122 cm⁻¹ (50% As, 34% Cd and 16% Si) and 0.39 from that at 186 cm⁻¹ (60% As and 30% Cd). The lowest vibration that adds 0.1 or more is at 89 cm⁻¹ (44% Cd, 39% As and 17% Si), and adds 0.12. The polar vibrations' mean frequency, weighted by what each adds and taken over inverse squares, is 172 cm⁻¹. That leaves out those under 89 cm⁻¹, which together add only 0.05.", "Optical vibrations at Γ, without the longitudinal shift, in cm⁻¹: 56* (×2), 81, 89*, 122* (×2), 186* (×2), 190, 199* (×2), 202, 207*, 222, 233, 386* (×2), 387*, 399, 406* (×2). Those marked * are infrared-active. The lowest one's kinetic energy is 65% Cd and 33% As, and the highest one's 80% Si and 20% As. With the field that a long polar wave brings, the highest frequency in any direction is 421 cm⁻¹."]}, "run_times": {"this_calculation": ["Our DFT code, r²SCAN0 DFPT Γ-point phonons with their ground state (8 atoms, 32 k-points): 6.4 min on 16 vCPUs (AMD EPYC).", "Our DFT code, r²SCAN DFPT Γ-point phonons with their ground state (8 atoms, 32 k-points): 2.8 min on 4 vCPUs (Intel Xeon).", "Our DFT code, r²SCAN DFPT Γ-point phonons with their ground state (8 atoms, 147 k-points): 4.4 min on 16 vCPUs (Intel Xeon).", "Our DFT code, r²SCAN0 single point (8 atoms, 75 k-points): 1.9 min on 16 vCPUs (Intel Xeon).", "Our DFT code, r²SCAN0 DFPT permittivity and Born charges with their ground state, 2 runs (8 atoms): 7.6 min (75 k-points) and 10 min (6×6×6 k-mesh) on 32 vCPUs.", "Our DFT code, r²SCAN DFPT permittivity and Born charges with their ground state (8 atoms, 75 k-points): 3.1 min on 4 vCPUs (Intel Xeon).", "Our DFT code, r²SCAN DFPT permittivity and Born charges with their ground state, 3 runs (8 atoms): from 99 s (6×6×6 k-mesh) to 17 min (432 k-points, 1,536-point non-uniform k-mesh for the field's response in a reduced basis) on 16 vCPUs, summing to 22 min.", "Together these used 19 vCPU-hours."]}}